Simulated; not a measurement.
{"formula": "Ba3Zn5In2O11", "space_group": "F-43m", "property": "refractive index and optical absorption", "method": {"name": "r²SCAN by independent particles, moved to HSE06's gap, without excitons, local fields, phonons or spin–orbit coupling", "program": "dft", "known_error": "In our tests on 54 crystals with direct gaps over 1.2 eV, it missed the refractive index measured below the gap by 3% on average, while Abbe numbers were about a quarter too high, and absorption near the edge was often only half the measured."}, "notes": ["The onsets share the error of HSE06's gap. In our tests on 31 oxides and halides of Zn, Cd, Ga, In, Ge, Sn or Sb, HSE06's gap was nearly always narrower than the measured one, by 0.55 eV on average.", "The remaining notes are on the crystal's structure and ground state.", "The gap of an oxide of Zn, Cd, In or tetravalent Sn in r²SCAN is often half the real one."], "structure": {"cell": {"a": 13.357}, "sites": [["Ba", "24f", 0.2061, 0, 0], ["Zn", "16e", 0.4169, 0.4169, 0.4169], ["Zn", "24g", 0.0818, 0.25, 0.25], ["In", "16e", 0.6651, 0.6651, 0.6651], ["O", "4a", 0, 0, 0], ["O", "4b", 0.5, 0.5, 0.5], ["O", "16e", 0.1584, 0.1584, 0.1584], ["O", "16e", 0.8315, 0.8315, 0.8315], ["O", "48h", 0.1656, 0.1656, 0.5024]], "relaxed_in": "r²SCAN", "starting_structure": "a measured one from the Crystallography Open Database"}, "values": {"refractive_index_at_long_wavelengths": 1.95, "electronic_permittivity": 3.81, "refractive_index_at_589_nm": 2.0, "abbe_number": 25, "onset_of_direct_absorption_at_1_per_μm_eV": 3.42, "onset_above_band_gap_eV": 0.02, "onset_of_direct_absorption_at_10_per_μm_eV": 4.39, "direct_absorption_at_589_nm_per_μm": 0, "efficiency_of_an_ideal_solar_cell_0.5_μm_thick_by_direct_absorption_percent": 1.6}, "ground_state": {"method": "r²SCAN", "program": "dft", "energy_above_hull_meV_per_atom": 0, "magnetic_order": "none"}, "notes_on_the_results": {"notes": ["Every transition is moved up by 1.11 eV, which makes the least direct gap 3.41 eV, as in HSE06. That is also its band gap, to within 0.02 eV.", "The transition across r²SCAN's least direct gap, at Γ, is allowed: its Kane energy 2|p|²/m is 4.01 eV, as a mean over polarisations. That is summed over the 3 transitions within about 0.03 eV of the lowest.", "Up to 10 eV, the mean ε₂, smoothed, has peaks of 1.2 at 4.7 eV and 4.8 at 8.9 eV."]}, "run_times": {"this_property": ["HSE06 single point with band energies (42 atoms, 16 k-points, bands at 3 k-points): 82 s on 16 vCPUs (AMD EPYC).", "r²SCAN single point with independent-particle optics (42 atoms, 3×3×3 k-mesh, 157 empty bands): 8.7 min on 16 vCPUs (AMD EPYC).", "r²SCAN single point with independent-particle optics (42 atoms, 3×3×3 k-mesh, 1 k-point for the optics, 90 empty bands): 55 s on 4 vCPUs (AMD EPYC).", "Together these used 2.8 vCPU-hours."]}}